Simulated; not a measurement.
{"formula": "Ca2Ag3Al5", "space_group": "Ibam", "property": "plasma frequency and Fermi velocity", "method": {"name": "r²SCAN", "program": "The DFT code and BoltzTraP2 26.3.1", "known_error": "In our tests on 28 metals, its plasma frequencies missed the measured ones by 13% in the median and were mostly too high, most of all in the magnets Fe and FeSn, at 1.7 and 2.6 times the measured."}, "notes": ["BoltzTraP2 interpolated the bands from 13200 irreducible k-points. The sums over the Fermi surface are at 300 K, without spin–orbit coupling. The plasma frequency is Drude's, unscreened. All electrons are taken to have one mean free path λ, which isn't calculated. Correlations that make electrons heavier are left out."], "structure": {"cell": {"a": 11.38, "b": 11.997, "c": 6.025}, "sites": [["Ca", "8j", 0.2488, 0.3722, 0], ["Ag", "4a", 0, 0, 0.25], ["Ag", "8j", 0.1392, 0.6227, 0], ["Al", "4b", 0.5, 0, 0.25], ["Al", "8g", 0, 0.253, 0.25], ["Al", "8j", 0.1361, 0.1226, 0]], "relaxed_in": "r²SCAN", "starting_structure": "a calculated one from the Alexandria database"}, "values": {"plasma_frequency_eV": 4.72, "rms_fermi_velocity_1e5_m_per_s": 6.57, "resistivity_times_mean_free_path_1e-16_ohm_m2": 15.5, "lowest_plasma_frequency_eV": 4.6, "highest_plasma_frequency_eV": 4.92, "resistivity_times_mean_free_path_along_best_axis_1e-16_ohm_m2": 13.6, "resistivity_times_mean_free_path_along_worst_axis_1e-16_ohm_m2": 16.7}, "ground_state": {"method": "r²SCAN", "program": "dft", "energy_above_hull_meV_per_atom": 44, "magnetic_order": "none"}, "notes_on_the_results": {"notes": ["The plasma frequency is 4.92 eV along c, 4.62 along a and 4.60 along b, with a root mean square of 4.72. On their own k-mesh, these sums have 0.41 states per eV and atom at the Fermi level.", "The resistivity times λ is 13.6 × 10⁻¹⁶ Ω m² along c, 16.5 along b and 16.7 along a, with a harmonic mean of 15.5."]}, "run_times": {"this_property": ["r²SCAN single point with band energies, 25 runs (20 atoms, 144 k-points): from 10 s (bands at 38 k-points) to 2.7 min (bands at 1,467 k-points) on 16 vCPUs, summing to 33 min.", "BoltzTraP2, band interpolation and Boltzmann transport, 5 runs (20 atoms, 9 bands): from 4 s (38 irreducible k-points) to 18 s (1,619 irreducible k-points) on 4 vCPUs, summing to 42 s.", "BoltzTraP2, band interpolation and Boltzmann transport, 2 runs (20 atoms, 9 bands): 73 s (4,508 irreducible k-points) and 9.7 min (13,200 irreducible k-points) on 32 vCPUs (AMD EPYC).", "Together these used 15 vCPU-hours."]}}